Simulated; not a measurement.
{"formula": "Cu6GaO8Cl", "space_group": "Fm-3m", "property": "Bader charges", "method": {"name": "r²SCAN, with Bader's analysis of the density", "program": "our DFT code", "known_error": "In our tests on over 100 crystals, our DFT code's and VASP's mean charges of an element differed by 0.01 e in the median, and by about 0.3 e at most, in perchlorates, where our DFT code's match a calculation with all the electrons."}, "notes": ["Sites are numbered by element in the order of the structure's list, and are given only where an element's atoms differ by 0.05 e or more.", "A range is over the atoms of one site, which the magnetic order or its distortion makes unlike.", "A Bader charge is not an oxidation state: in a salt it's usually smaller, and in an alloy it also counts how the atoms share the space.", "Our own script averages the atoms' charges, and gives any maximum of the density on a bond between two like atoms of a non-metal or metalloid to those atoms.", "The remaining notes are on the crystal's structure and ground state.", "r²SCAN can choose the wrong magnetic order, or give one to a crystal that really has none."], "caution": "The crystal's structure or ground state is in some doubt; see the notes after the results.", "structure": {"cell": {"a": 8.971}, "sites": [["Cu", "24d", 0, 0.25, 0.25], ["Ga", "4a", 0, 0, 0], ["Cl", "4b", 0.5, 0.5, 0.5], ["O", "32f", 0.1389, 0.1389, 0.1389]], "relaxed_in": "r²SCAN", "starting_structure": "a calculated one, made by putting other elements into a structure from the Materials Project or the Crystallography Open Database and relaxing it with the learned potential PET-OMat"}, "values": {"mean_charges_e": {"Cu": 1.21, "Ga": 1.97, "Cl": -0.77, "O": -1.06}, "charges_of_unlike_sites_e": {"Cu": {"from": 1.17, "to": 1.25}, "O": {"from": -1.08, "to": -1.03}}, "mean_basin_volumes_Å3": {"Cu": 10.1, "Ga": 7.6, "Cl": 26.9, "O": 10.7}}, "ground_state": {"method": "r²SCAN", "program": "our DFT code", "energy_above_hull_meV_per_atom": 0, "magnetic_order": "antiferromagnetic"}, "notes_on_the_results": {"notes": ["The remaining notes are on the crystal's structure and ground state.", "In its magnetic order, a distortion strains the crystal by up to 1.4% and shifts atoms by up to 0.08 Å, which is averaged out in the structure that is given.", "Without a U, the gap in r²SCAN of a compound with moments on an open d shell can be several times too narrow."]}, "run_times": {"this_property": ["Our DFT code, r²SCAN single point with Bader charges (32 atoms, 256 k-points, spin-polarised): 4.3 min on 16 vCPUs (Intel Xeon)."]}}